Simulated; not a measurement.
{"formula": "Ba2CaB6O12", "space_group": "R-3c", "property": "phonon spectrum", "method": {"name": "harmonic phonons by finite displacements in r²SCAN", "program": "The DFT code for the forces and phonopy 4.13 for the interpolation, with our own scripts for the force constants and sums", "known_error": "In our tests of r²SCAN on insulators without moments, the highest optical frequency at Γ, without any longitudinal shift, was typically 1.3% from the measured one (91 crystals) and the entropy at 298 K 1.2% (62), with nine in ten within about 6 and 4%, but one soft polar mode was 30% too low."}, "notes": ["The force constants are from frozen waves at 4 distinct wavevectors, on a superlattice that is at least 14 Å across.", "The LO–TO splitting is from Born charges and ε∞ found by perturbation theory with r²SCAN.", "The sums over the modes are given whether or not the crystal survives to each temperature, and leave out anharmonicity and thermal expansion.", "An instability between the calculated wavevectors could be missed, as could a weak one to a uniform strain.", "The Debye temperature is that of a Debye spectrum with the same mean frequency, and can lie far from the usual one, which rests on the sound waves.", "The dispersion's lines are in the reciprocal axes of the conventional cell, and run from Γ up to the wave that doubles the primitive cell. A point with * is interpolated, which is least sure for the lowest branches, and can make a real mode imaginary. At ζ = 0 the longitudinal modes have their shift for that direction. Only the lowest and the highest modes are listed, and … stands for the rest.", "Wavevectors q are in the reciprocal axes of the conventional cell.", "The remaining notes are on the crystal's structure and ground state.", "The gap in r²SCAN is typically 20 to 30% too narrow, by our tests."], "structure": {"cell": {"a": 7.153, "c": 35.59}, "sites": [["Ba", "12c", 0, 0, 0.1462], ["Ca", "6a", 0, 0, 0.25], ["B", "36f", 0.0457, 0.2184, 0.4582], ["O", "36f", 0.0024, 0.2507, 0.7937], ["O", "36f", 0.0437, 0.2107, 0.5428]], "relaxed_in": "r²SCAN", "starting_structure": "a calculated one from the Materials Cloud three-dimensional crystals database, as copied in the data set Massive Atomic Diversity"}, "values": {"has_imaginary_modes": false, "highest_frequency_cm-1": 1541, "optical_frequencies_at_gamma_cm-1": [37, 37, 63, 63, 84, 87, 91, 96, 96, 105, 105, 108, 110, 110, 115, 118, 118, 120, 120, 130, 130, 135, 135, 139, 142, 142, 145, 150, 150, 171, 187, 189, 192, 193, 193, 208, 208, 209, 209, 213, 221, 221, 223, 263, 263, 272, 272, 293, 321, 322, 347, 401, 401, 403, 403, 404, 404, 406, 406, 484, 484, 487, 487, 487, 487, 490, 490, 601, 605, 607, 610, 636, 640, 642, 647, 678, 678, 691, 691, 699, 699, 705, 709, 709, 740, 753, 763, 779, 780, 780, 781, 965, 965, 967, 967, 971, 971, 972, 972, 1116, 1117, 1117, 1117, 1225, 1225, 1238, 1238, 1247, 1247, 1262, 1262, 1409, 1409, 1415, 1415, 1419, 1419, 1426, 1426, 1509, 1526, 1529, 1540], "frequencies_at_zone_boundary_cm-1": {"q = (0, 0, 3/2)": [20, 20, 20, 20, 53, 53, 82, 82, 82, 82, 91, 91, 105, 105, 105, 105, 120, 120, 122, 122, 122, 122, 130, 130, 130, 130, 142, 142, 149, 149, 149, 149, 180, 180, 193, 193, 200, 200, 200, 200, 215, 215, 215, 215, 222, 222, 268, 268, 268, 268, 322, 322, 347, 347, 402, 402, 402, 402, 406, 406, 406, 406, 485, 485, 485, 485, 489, 489, 489, 489, 603, 603, 609, 609, 638, 638, 645, 645, 683, 683, 683, 683, 706, 706, 706, 706, 744, 744, 760, 760, 779, 779, 781, 781, 966, 966, 966, 966, 972, 972, 972, 972, 1116, 1116, 1117, 1117, 1230, 1230, 1230, 1230, 1256, 1256, 1256, 1256, 1411, 1411, 1411, 1411, 1424, 1424, 1424, 1424, 1515, 1515, 1537, 1537], "q = (0, 1/2, 1)": [36, 65, 74, 74, 76, 80, 82, 90, 90, 94, 95, 100, 101, 102, 103, 111, 116, 117, 118, 128, 128, 135, 140, 141, 142, 142, 150, 156, 156, 156, 163, 163, 165, 166, 173, 178, 180, 183, 207, 208, 211, 214, 220, 224, 224, 228, 271, 271, 274, 284, 290, 291, 292, 301, 402, 402, 403, 404, 410, 416, 416, 420, 479, 482, 482, 483, 487, 488, 489, 490, 606, 606, 610, 611, 634, 634, 637, 638, 678, 683, 689, 694, 699, 701, 703, 710, 717, 722, 750, 750, 779, 779, 781, 781, 966, 968, 969, 971, 972, 972, 974, 977, 1116, 1117, 1117, 1117, 1224, 1238, 1245, 1247, 1257, 1272, 1276, 1299, 1409, 1411, 1417, 1419, 1433, 1439, 1463, 1493, 1520, 1522, 1535, 1539], "q = (1/2, 0, 1/2)": [49, 49, 76, 76, 77, 77, 89, 89, 93, 93, 98, 98, 99, 99, 107, 107, 114, 114, 127, 127, 132, 132, 140, 140, 144, 144, 149, 149, 159, 159, 161, 161, 167, 167, 170, 170, 184, 184, 209, 209, 212, 212, 221, 221, 227, 227, 269, 269, 281, 281, 290, 290, 297, 297, 401, 401, 406, 406, 410, 410, 420, 420, 480, 480, 483, 483, 487, 487, 490, 490, 606, 606, 610, 610, 634, 634, 638, 638, 683, 683, 684, 684, 706, 706, 708, 708, 718, 718, 750, 750, 779, 779, 781, 781, 968, 968, 969, 969, 974, 974, 975, 975, 1116, 1116, 1117, 1117, 1230, 1230, 1244, 1244, 1264, 1264, 1290, 1290, 1413, 1413, 1415, 1415, 1434, 1434, 1480, 1480, 1522, 1522, 1538, 1538]}, "dispersion_cm-1": {"(ζ, 0, 0)": {"ζ = 0": [0, 0, 0, 37, 37, 63, 63, 84, 87, 91, 96, 96, 105, 105, 108, 110, 110, 115, 118, 118, 120, 130, 130, 133, "…", 1509, 1521, 1526, 1529, 1540], "ζ = 3/4*": [38, 48, 56, 60, 72, 75, 82, 85, 90, 91, 93, 95, 99, 104, 106, "…", 1477, 1516, 1520, 1536, 1538], "ζ = 3/2": [36, 65, 74, 74, 76, 80, 82, 90, 90, 94, 95, 100, 101, 102, 103, "…", 1493, 1520, 1522, 1535, 1539]}, "(ζ, ζ, 0)": {"ζ = 0": [0, 0, 0, 37, 37, 63, 63, 84, 87, 91, 96, 96, 105, 105, 108, 110, 110, 115, 118, 118, 120, 130, 130, 133, "…", 1509, 1521, 1526, 1529, 1540], "ζ = 1/3*": [50, 51, 67, 68, 82, 82, 90, 91, 91, 92, 98, 98, 102, 104, 110, 111, "…", 1481, 1520, 1520, 1538, 1538], "ζ = 1/2": [36, 65, 74, 74, 76, 80, 82, 90, 90, 94, 95, 100, 101, 102, 103, "…", 1493, 1520, 1522, 1535, 1539]}, "(0, 0, ζ)": {"ζ = 0": [0, 0, 0, 37, 37, 63, 63, 84, 87, 91, 96, 96, 105, 105, 110, 110, 115, 118, 118, 120, 120, 125, 130, 130, 135, 135, "…", 1426, 1426, 1509, 1526, 1529, 1540], "ζ = 3/4*": [10, 10, 27, 31, 31, 70, 70, 73, 91, 91, 92, 92, 104, 104, 108, 108, 117, 120, 120, 122, 122, 123, 129, 129, "…", 1426, 1426, 1510, 1521, 1533, 1539], "ζ = 3/2": [20, 20, 20, 20, 53, 53, 82, 82, 82, 82, 91, 91, 105, 105, 105, 105, 120, 120, 122, 122, 122, 122, 130, 130, 130, 130, 142, 142, 149, 149, 149, 149, 180, 180, 193, 193, 200, 200, 200, 200, 215, 215, 215, 215, 222, 222, "…", 1256, 1256, 1256, 1256, 1411, 1411, 1411, 1411, 1424, 1424, 1424, 1424, 1515, 1515, 1537, 1537]}}, "density_of_states": {"bin_width_cm-1": 100, "percent_of_modes": [10, 20, 11, 1, 13, 0, 10, 9, 0, 6, 0, 3, 6, 0, 6, 3]}, "mean_frequency_cm-1": 573, "mean_frequency_by_element_cm-1": {"Ba": 98, "Ca": 226, "B": 908, "O": 514}, "debye_temperature_of_the_mean_frequency_K": 1100, "widest_gap_cm-1": 184, "branch_groups": [{"branches": 46, "range_cm-1": [0, 233], "kinetic_energy_percent": {"O": 56, "Ba": 26}}, {"branches": 8, "range_cm-1": [263, 347], "kinetic_energy_percent": {"O": 66, "Ca": 27}}, {"branches": 8, "range_cm-1": [401, 420], "kinetic_energy_percent": {"O": 97}}, {"branches": 8, "range_cm-1": [479, 490], "kinetic_energy_percent": {"O": 79, "B": 21}}, {"branches": 4, "range_cm-1": [601, 612], "kinetic_energy_percent": {"O": 67, "B": 33}}, {"branches": 4, "range_cm-1": [633, 647], "kinetic_energy_percent": {"O": 74, "B": 26}}, {"branches": 12, "range_cm-1": [678, 763], "kinetic_energy_percent": {"B": 79, "O": 20}}, {"branches": 4, "range_cm-1": [779, 781], "kinetic_energy_percent": {"O": 99}}, {"branches": 8, "range_cm-1": [965, 977], "kinetic_energy_percent": {"O": 86, "B": 14}}, {"branches": 4, "range_cm-1": [1116, 1117], "kinetic_energy_percent": {"B": 52, "O": 48}}, {"branches": 8, "range_cm-1": [1224, 1299], "kinetic_energy_percent": {"B": 67, "O": 33}}, {"branches": 12, "range_cm-1": [1409, 1541], "kinetic_energy_percent": {"B": 73, "O": 27}}], "zero_point_energy_meV_per_atom": 106.6, "vibrational_free_energy_meV_per_atom": {"50 K": 106, "100 K": 105, "200 K": 96, "298 K": 81, "600 K": 7, "1000 K": -141}, "vibrational_entropy_J_per_K_mol_atoms": {"50 K": 1.6, "100 K": 5.2, "200 K": 11.8, "298 K": 17.1, "600 K": 29.6, "1000 K": 40.7}, "isochoric_heat_capacity_J_per_K_mol_atoms": {"50 K": 3.3, "100 K": 7.3, "200 K": 11.8, "298 K": 15.0, "600 K": 20.4, "1000 K": 22.9}, "isochoric_specific_heat_at_298_K_J_per_g_K": 0.55, "mean_on_site_force_constant_N_per_m": {"Ba": 94, "Ca": 139, "B": 655, "O": 391}, "rms_displacement_along_one_axis_at_298_K_Å": {"Ba": 0.101, "Ca": 0.095, "B": 0.101, "O": 0.118}, "rms_displacement_along_one_axis_at_0_K_Å": {"Ba": 0.039, "Ca": 0.048, "B": 0.057, "O": 0.064}, "rms_displacement_by_axis_at_298_K_Å": {"Ba": {"c": 0.119, "perpendicular to c": 0.09}, "Ca": {"c": 0.109, "perpendicular to c": 0.088}, "B": {"c": 0.126, "perpendicular to c": 0.085}, "O": {"c": 0.162, "perpendicular to c": 0.089}}}, "ground_state": {"method": "r²SCAN", "program": "dft", "energy_above_hull_meV_per_atom": 0, "magnetic_order": "none"}, "notes_on_the_results": {"notes": ["The optical frequencies at Γ are without the shift of the longitudinal modes, which takes none above the highest.", "The zone's boundary is listed only where a wave doubles the cell. The softest mode there has 50% of its kinetic energy on Ba, 34% on O and 11% on B, and moves the atoms mostly perpendicular to c."]}, "run_times": {"this_property": ["r²SCAN single point (42 atoms, 32 k-points): 39 s on 4 vCPUs (AMD EPYC).", "r²SCAN single point, 97 runs: from 15 s (42 atoms, 32 k-points) to 42 s (84 atoms, 16 k-points) on 16 vCPUs (AMD EPYC), summing to 49 min.", "r²SCAN DFPT permittivity and Born charges with their ground state (42 atoms, 25 k-points, further k-points of its own for the field's response): 23 s on 16 vCPUs (AMD EPYC).", "phonopy, phonon spectrum and thermal properties from given force constants (42 atoms): 16 s on 4 vCPUs (AMD EPYC).", "phonopy, phonon density of states from given force constants (42 atoms): 7 s on 4 vCPUs (AMD EPYC).", "phonopy, phonon dispersion from given force constants (42 atoms): 2 s on 4 vCPUs (AMD EPYC).", "Together these used 13 vCPU-hours."]}}